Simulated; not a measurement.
{"formula": "CsHoZnTe3", "space_group": "Cmcm", "property": "refractive index and optical absorption", "method": {"name": "r²SCAN+rVV10 by independent particles, moved to HSE06's gap, without excitons, local fields, phonons or spin–orbit coupling", "program": "our DFT code"}, "notes": ["If p, d or f levels of Te form a band edge, spin–orbit coupling mixes them, which can brighten a weak or forbidden transition, though not one that parity forbids, and can shrink the spread between polarisations. The 4f electrons of Ho are held in the core, so every transition from or to them is missing, and the real crystal can absorb light below these onsets.", "The onsets share the error of HSE06's gap. In our tests on six semiconductors with 4f electrons in the core, HSE06's gap was narrower than the measured one, mostly an edge of absorption, by 0.35 eV on average and by up to 0.6.", "The remaining notes are on the crystal's structure and ground state.", "Ho is calculated as trivalent, with its 4f electrons held in the core, so their moment and levels are left out. Its PAW file is pslibrary's, regenerated with an added f projector that was set by agreement with VASP.", "The gap in r²SCAN+rVV10 is typically 20 to 30% too narrow, by our tests.", "With spin–orbit coupling a gap in r²SCAN+rVV10 is usually too narrow, so it needn't be nearer the real one than the gap without.", "The ground state's values with spin–orbit coupling are our DFT code's without it, plus the changes that VASP finds in r²SCAN, since our DFT code can't add it with our PAW files that hold 4f electrons in the core."], "caution": "Some of these results are doubtful; see the notes after them.", "values": {"refractive_index_at_long_wavelengths": 2.53, "electronic_permittivity": 6.41, "refractive_index_at_589_nm": 2.81, "refractive_index_at_589_nm_by_polarisation": {"along a": 2.93, "along b": 2.62, "along c": 2.86}, "birefringence_at_long_wavelengths": 0.17, "birefringence_at_589_nm": 0.318, "abbe_number": null, "onset_of_direct_absorption_at_1_per_μm_eV": 2.25, "onset_above_band_gap_eV": 0.18, "onset_of_direct_absorption_at_10_per_μm_eV": 2.87, "direct_absorption_at_589_nm_per_μm": 0.0086, "efficiency_of_an_ideal_solar_cell_0.5_μm_thick_by_direct_absorption_percent": 14.9}, "structure": {"cell": {"a": 4.364, "b": 16.744, "c": 11.568}, "sites": [["Cs", "4c", 0, 0.2554, 0.25], ["Ho", "4a", 0, 0, 0], ["Zn", "4c", 0, 0.5402, 0.25], ["Te", "4c", 0, 0.9419, 0.25], ["Te", "8f", 0, 0.3775, 0.5562]], "relaxed_in": "r²SCAN+rVV10", "starting_structure": "a measured one from the Crystallography Open Database"}, "ground_state": {"method": "r²SCAN+rVV10", "program": "our DFT code", "energy_above_hull_meV_per_atom": 0, "magnetic_order_without_4f_moments": "none"}, "notes_on_the_results": {"notes": ["Every transition is moved up by 0.39 eV, which makes the least direct gap 2.10 eV, as in HSE06. The band gap in HSE06 is 2.07 eV, and without phonons nothing is absorbed between the two.", "The transition across r²SCAN+rVV10's least direct gap, at Γ, is forbidden or nearly so: its Kane energy 2|p|²/m is under 0.01 eV. The first transition at that point whose mean Kane energy is 1 eV or more lies 0.44 eV higher.", "Some polarisation reaches 1 per μm at 2.20 eV, and at 2.88 eV all of them do, a spread of 0.68 eV. By axis, it is first reached at 2.20 eV along a, 2.54 eV along b and 2.88 eV along c.", "Up to 9 eV, the mean ε₂, smoothed, has peaks of 10 at 3.9 eV, 8.6 at 4.7 eV and 8.9 at 6.3 eV.", "Light of 589 nm lies above the direct gap, so the index there is the real part of a complex one, which we haven't tested and which can change fast with the wavelength. The mean index rises by 0.2827 from 656 to 486 nm, for an Abbe number of 6.4, which doesn't count, since the crystal absorbs at or near those wavelengths.", "Sunlight (AM1.5G) offers 13.0 mA/cm² above the band gap of 2.07 eV, of which a film 500 nm thick on a mirror, with no reflection at its front, absorbs 9.2. With only the radiative loss of a perfect absorber with that gap, a film's efficiency would be 14.9%.", "Spin–orbit coupling, which is left out, narrows the least direct gap by an estimated 0.23 eV, and may move the onsets by as much. The absorption at 589 nm could then be much stronger.", "The remaining notes are on the crystal's structure and ground state.", "The ground state's band edges weren't searched for again with spin–orbit coupling, so its gap with that may be too wide."], "on_the_method": {"known_error": "We have no test with 4f electrons held in the core, and in our tests on 54 other crystals with direct gaps over 1.2 eV, it missed the refractive index measured below the gap by 3% on average."}}, "run_times": {"this_property": ["Our DFT code, HSE06 single point with band energies (12 atoms, 24 k-points, bands at 3 k-points): 1.9 min on 16 vCPUs (AMD EPYC).", "Our DFT code, r²SCAN+rVV10 single point with independent-particle optics, 2 runs (12 atoms, 40 k-points): 47 s (1 k-point for the optics, 35 empty bands) and 8.6 min (83 empty bands) on 4 vCPUs (AMD EPYC).", "Together these used 67 vCPU-minutes."]}}